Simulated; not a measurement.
{"formula": "Tl2CaO2", "space_group": "R-3m", "property": "lattice thermal conductivity", "of": {"temperature_K": 300}, "method": {"name": "the phonons' Boltzmann equation with three-phonon, four-phonon and isotope scattering, and wave-like tunnelling between branches, on forces from r²SCAN+rVV10", "program": "The DFT code, phono3py 4.13 and FourPhonon 1.3, with our own scripts for the force constants", "known_error": "In our test of r²SCAN+rVV10 near 300 K on 14 crystals of layers or chains, and none of molecules, it was typically a factor of 1.4 from the measured value, and mostly too high."}, "notes": ["The crystal is taken as perfectly ordered, and any mixing of its elements on one kind of site, as in a solid solution, would usually lower the conductivity, and greatly if their masses differ widely.", "The conductivity is a mean over directions, for the perfect lattice as it is at 0 K, whether or not that survives to this temperature.", "The force constants were fitted to the forces in 114 randomly displaced supercells, with Born charges found by perturbation theory with r²SCAN.", "Across weak bonds the value is the least sure: in three layered crystals, other random supercells moved it by 11 to 24%, and the ratio of the best direction to the worst by up to 37%.", "The strongest bonds set the cubic forces' share, which says little of a loosely held atom.", "The carriers' medians are weighted by the heat that each mode carries, and that of the free path needn't be the product of the other two. These medians follow whichever modes still carry the heat, so more scattering can raise them.", "The carriers' speed along a direction is only its part that way, and the figures that name no direction are of the mean.", "Branches are counted from the lowest at each wavevector.", "The phonons' mesh has 2,601 wavevectors, and a listed mode's share of the heat is that of all its equivalent wavevectors together. The modes nearest Γ also stand for the longer waves that the mesh misses, so their shares, and those of the lowest frequencies, depend on the mesh.", "Tunnelling between branches is in the conductivity, and is left out of the shares of the heat and of the medians.", "Wavevectors q are in the reciprocal axes of the conventional cell.", "The vibrations are calculated without spin–orbit coupling, which can shift them with such heavy atoms.", "The remaining notes are on the crystal's structure and ground state.", "The gap in r²SCAN+rVV10 is typically 20 to 30% too narrow, by our tests."], "values": {"conductivity_W_per_m_K": 4.0, "conductivity_by_axis_W_per_m_K": {"a": 5.5, "b": 5.5, "c": 0.98}, "isotopically_pure_conductivity_W_per_m_K": 4.0, "conductivity_in_100_nm_grains_W_per_m_K": 3.3, "conductivity_by_axis_within_one_100_nm_grain_W_per_m_K": {"a": 4.7, "b": 4.7, "c": 0.63}, "frequency_below_which_heat_is_carried_in_100_nm_grains_cm-1": {"50%": 67, "90%": 248}, "percent_of_heat_by_the_lowest_three_branches_in_100_nm_grains": 36, "lattice_thermal_diffusivity_mm2_per_s": 2.0, "isochoric_heat_capacity_MJ_per_m3_K": 1.99, "heat_carriers": {"median_free_path_nm": 9.5, "median_speed_km_per_s": 1.8, "median_lifetime_ps": 7.8, "percent_of_heat_capacity_that_carries_half_the_heat": 7.3}, "heat_carriers_along_the_best_direction": {"median_speed_km_per_s": 1.6, "median_lifetime_ps": 7.3, "percent_of_heat_capacity_that_carries_half_the_heat": 3.9}, "heat_carriers_along_the_worst_direction": {"median_speed_km_per_s": 1.0, "median_lifetime_ps": 42, "percent_of_heat_capacity_that_carries_half_the_heat": 0.13}, "frequency_below_which_heat_is_carried_cm-1": {"50%": 59, "90%": 235}, "percent_of_heat_by_frequency_cm-1": {"0 to 50": 39, "50 to 100": 24, "100 to 150": 4, "150 to 200": 15, "200 to 250": 9, "250 to 300": 3, "300 to 350": 1, "over 350": 4}, "percent_of_heat_by_branch": {"1": 16, "2": 11, "3": 15, "4": 11, "5": 7, "6": 3, "7 to 15": 37}, "modes_that_carry_the_most_heat": [{"branch": 3, "at": "q = (1/17, 0, 0)", "equivalent_wavevectors": 6, "frequency_cm-1": 23, "speed_km_per_s": 3.3, "lifetime_ps": 24, "percent_of_heat": 1.6}, {"branch": 3, "at": "q = (0, 0, 1/3)", "equivalent_wavevectors": 2, "frequency_cm-1": 9, "speed_km_per_s": 2.2, "lifetime_ps": 270, "percent_of_heat": 1.4}, {"branch": 3, "at": "q = (1/17, 0, 1/3)", "equivalent_wavevectors": 6, "frequency_cm-1": 24, "speed_km_per_s": 3.1, "lifetime_ps": 30, "percent_of_heat": 1.4}, {"branch": 1, "at": "q = (1/17, 0, 0)", "equivalent_wavevectors": 6, "frequency_cm-1": 9, "speed_km_per_s": 1.5, "lifetime_ps": 80, "percent_of_heat": 1.0}, {"branch": 1, "at": "q = (0, 1/17, 1/3)", "equivalent_wavevectors": 6, "frequency_cm-1": 11, "speed_km_per_s": 1.4, "lifetime_ps": 100, "percent_of_heat": 1.0}, {"branch": 2, "at": "q = (1/17, 0, 0)", "equivalent_wavevectors": 6, "frequency_cm-1": 13, "speed_km_per_s": 1.9, "lifetime_ps": 43, "percent_of_heat": 0.9}, {"branch": 3, "at": "q = (0, 1/17, 1/3)", "equivalent_wavevectors": 6, "frequency_cm-1": 24, "speed_km_per_s": 3.2, "lifetime_ps": 18, "percent_of_heat": 0.9}, {"branch": 2, "at": "q = (0, 1/17, 1/3)", "equivalent_wavevectors": 6, "frequency_cm-1": 14, "speed_km_per_s": 1.8, "lifetime_ps": 58, "percent_of_heat": 0.9}], "heat_capacity_weighted_anharmonic_linewidth_percent_of_frequency": 3.2, "cubic_forces_at_classical_thermal_displacements_percent_of_harmonic": 22, "four_phonon_percent_of_heat_carrying_phonons_scattering": 14, "tunnelling_percent_of_conductivity": 4}, "structure": {"cell": {"a": 3.451, "c": 27.499}, "sites": [["Tl", "6c", 0, 0, 0.2289], ["Ca", "3a", 0, 0, 0], ["O", "6c", 0, 0, 0.3804]], "relaxed_in": "r²SCAN+rVV10", "starting_structure": "a guess, made by putting other elements into another crystal's structure, and relaxing or resizing it with learned potentials"}, "ground_state": {"method": "r²SCAN+rVV10", "program": "dft", "energy_above_hull_meV_per_atom": 0, "magnetic_order": "none"}, "notes_on_the_results": {"notes": ["The conductivity would be 21% higher without four-phonon scattering, and 7% lower in the relaxation-time approximation.", "Our own correction for the longest sound waves, which phono3py's mesh samples poorly, gives 4% of the conductivity.", "The grains' walls are taken to scatter every phonon. The conductivity in grains includes 0.14 W/(m K) of tunnelling, which was calculated again with the walls' scattering added to the modes' widths. The values by axis within one grain include tunnelling.", "Tunnelling isn't calculated again for the mean values without four-phonon scattering and with one isotope of each element, but is held at 0.14 W/(m K).", "By the fitted force constants, the lowest optical mode at Γ is 35 cm⁻¹, moving the atoms mostly perpendicular to c, with 100% of its kinetic energy on Tl; and the lowest mode of the waves that double the cell, at q = (0, 0, 3/2), is 16 cm⁻¹, moving the atoms mostly perpendicular to c, with 86% of its kinetic energy on Tl. Under 40 cm⁻¹ the fit can be off by tens of cm⁻¹, and can hide a weak instability. A mode can be low because its atoms are heavy, so these shares needn't show which atom is held most loosely.", "A separate calculation of its harmonic spectrum, by frozen waves, found no imaginary mode at its own wavevectors."]}, "run_times": {"this_property": ["Drawing of randomly displaced supercells: 1 s on 4 vCPUs (Intel Xeon).", "r²SCAN+rVV10 single point, 116 runs: from 6 s (20 atoms, 2×2×2 k-mesh) to 32 s (30 atoms, 2×2×2 k-mesh) on 4 vCPUs (Intel Xeon), summing to 31 min.", "r²SCAN+rVV10 single point, 2 runs (30 atoms, 12 k-points): 8 to 12 s each on 16 vCPUs (Intel Xeon).", "r²SCAN DFPT permittivity and Born charges with their ground state (5 atoms, 169 k-points, further k-points of its own for the field's response): 30 s on 4 vCPUs (Intel Xeon).", "phono3py and FourPhonon, phonon Boltzmann transport with three-phonon scattering and randomly sampled four-phonon processes, after a fit of force constants to given forces (5 atoms, 2,601 three-phonon q-points): 4.4 min on 16 vCPUs (AMD EPYC).", "Together these used 3.3 vCPU-hours."]}}